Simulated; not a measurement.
{"formula": "BaCa2MgSi2O8", "space_group": "P-3", "property": "point defect", "of": {"defect": "Si vacancy"}, "method": {"name": "r²SCAN supercell at one k-point, searched from several starting structures in PBEsol, corrected for its size, and set against HSE06's band edges", "program": "VASP 6.6.1, with our DFT code for the band edges and the permittivity, and pydefect 0.10.1 for the correction", "known_error": "This sort of defect wasn't checked systematically, but donors' levels deeper than 0.1 eV were 0.4 eV from measured ones on average, and anion vacancies' 0.6 eV; formation energies were 0.5 eV off for Schottky and Frenkel pairs, nearly all in halides, and a like calculation of neutral oxygen vacancies was 0.8 eV off."}, "notes": ["Charges from +4 to −4 were calculated, in a supercell of 112 atoms whose images lie 10.9 Å apart. There, at one mean-value k-point, away from Γ, VASP relaxed 63 defect structures with PBEsol, and then, with r²SCAN, the best at each charge that the defect held. A relaxation stops, often at its first step in the second functional, once it is predicted to gain under 4 meV more in the first or 8 meV in the second, and that gain is counted. One that runs out of steps may have up to 50 meV left. The size correction (after Kumagai and Oba) uses a static permittivity of 10.2 to 13.8 by axis.", "The remaining notes are on the crystal's structure and ground state.", "The gap in r²SCAN is typically 20 to 30% too narrow, by our tests."], "caution": "Some of these results are doubtful; see the notes after them.", "structure": {"cell": {"a": 5.425, "c": 6.8}, "sites": [["Ba", "1a", 0, 0, 0], ["Ca", "2d", "1/3", "2/3", 0.3407], ["Mg", "1b", 0, 0, 0.5], ["Si", "2d", "1/3", "2/3", 0.7727], ["O", "2d", "1/3", "2/3", 0.0085], ["O", "6g", 0.1163, 0.3544, 0.6752]], "relaxed_in": "r²SCAN", "starting_structure": "a measured one from the Crystallography Open Database"}, "values": {"host_band_gap_eV": 6.93, "stable_charges": [3, 2, 1, 0, -1, -3, -4], "transition_levels": [{"charges": "+3/+2", "above_valence_band_eV": 0.62, "below_conduction_band_eV": 6.31}, {"charges": "+2/+1", "above_valence_band_eV": 1.73, "below_conduction_band_eV": 5.21}, {"charges": "+1/0", "above_valence_band_eV": 1.9, "below_conduction_band_eV": 5.04}, {"charges": "0/-1", "above_valence_band_eV": 2.81, "below_conduction_band_eV": 4.12}, {"charges": "-1/-3", "above_valence_band_eV": 3.07, "below_conduction_band_eV": 3.87}, {"charges": "-3/-4", "above_valence_band_eV": 3.5, "below_conduction_band_eV": 3.44}], "formation_energy_with_fermi_level_at_valence_band_top_eV": {"+3": 0.81, "+2": 1.44, "+1": 3.17, "0": 5.06, "-1": 7.88, "-2": 11.09, "-3": 14.01, "-4": 17.5}, "formation_energy_with_fermi_level_in_mid_gap_eV": 3.61, "growth_for_these_energies": {"favours_the_defect": "most", "chemical_potentials_from_elements_at_0_K_eV": {"Si": -7.88}, "in_equilibrium_with": ["O₂ gas at 1000 K and 1 bar", "solid Ca₂SiO₄ from the Materials Project", "solid Ba₃CaSi₂O₈ from Alexandria", "solid MgO from the Materials Project"]}, "opposite_growth": {"chemical_potentials_from_elements_at_0_K_eV": {"Si": 0.0}, "in_equilibrium_with": ["elemental Si"], "adds_to_formation_energy_eV": 7.88}, "unpaired_electrons": {"+3": 1, "+2": 0, "+1": 1, "0": 0, "-1": 1, "-3": 1, "-4": 0}, "capture_of_a_carrier": {"charge_before": -4, "captures": "hole", "zero_phonon_line_eV": 3.5, "relaxation_energy_eV": 1.08, "mean_phonon_energy_meV": 45, "huang_rhys_factor": 24.0, "classical_barrier_to_nonradiative_capture_eV": 1.35, "emission_peak_if_radiative_eV": 2.41, "emission_width_at_300_K_eV": 0.62}}, "ground_state": {"method": "r²SCAN", "program": "our DFT code", "energy_above_hull_meV_per_atom": 0, "magnetic_order": "none"}, "notes_on_the_results": {"notes": ["Aligned by the mean electrostatic potential, HSE06's valence-band top lies 0.79 eV below r²SCAN's, and its conduction-band bottom 0.15 eV above r²SCAN's, whose gap is 5.99 eV with the supercell's settings. Unless it is said below, a deep level stays put while those edges move, so its depth changes by that edge's shift.", "The level (−1/−3) takes more than one electron at once (negative U), and there the charge −2 lies 0.15 eV higher.", "At a charge of −4, its 4 nearest O (at first 1.60 to 1.64 Å away) move by 0.2 to 0.4 Å outwards. At a charge of −3, with one unpaired electron and 79% of the atoms' spin on one O, its 4 nearest O (at first 1.60 to 1.64 Å away) move about 0.2 Å outwards. At a charge of −1, with one unpaired electron and 82% of the atoms' spin on two O, one O atom nearby moves 1.8 Å, into the empty site, and then has 1 O at 1.40 Å. At a charge of 0, one O atom nearby moves 1.8 Å, into the empty site, and then has 2 O at 1.45 to 1.48 Å. At a charge of +1, with one unpaired electron and 70% of the atoms' spin on two O, one O atom nearby moves 2.1 Å, into the empty site, and then has 1 O at 1.40 Å, while one other O atom moves 1.1 Å, and 4 atoms have between them formed 2 O–O bonds of 1.40 to 1.44 Å.", "At a charge of −4 the defect can capture a hole from the valence-band top, which frees 3.50 eV. The atoms then move, by 5.3 amu^½ Å in mass-weighted distance, and give 1.08 eV to phonons, so the emission peaks at 2.41 eV. Of that relaxation, 0.39 eV is the correction for the cell's size, mostly for the ions' polarisation beyond it. The motion and its forces are only those within the cell. By the forces that set off that motion, the phonons' mean energy is 45 meV, and so the Huang–Rhys factor is 24. That makes the band 0.52 eV wide at half its height in the cold, and 0.62 eV at 300 K. The two states' parabolas cross 1.3 eV up, which is the classical barrier to capture without light. Any error in HSE06's gap passes into these energies. Stiff modes rule the phonons' mean energy, so the Huang–Rhys factor is a lower bound. The hole is taken from its band's edge, though by this method it first traps itself in this crystal, by 1.03 eV, which would lower the zero-phonon line by as much. In our tests in GaN, this method's emission peaks were 0.15 to 0.9 eV too low.", "At a charge of +4 and +2 at least one starting structure didn't settle, or rearranged the whole cell, and is left out. At a charge of −2 or above, the vacancy's holes can bond the anions around it in many ways. So further starting structures brought those anions together, or moved one towards the empty site. The most promising new structures, if any, were also relaxed in r²SCAN, and count where it finds them clearly lower. A still lower one isn't ruled out.", "With the Fermi level at the valence-band top, the formation energy is 2.24 eV at a charge of +4. By these runs that charge is never stable, and in a larger cell the defect may not keep it.", "O₂ is taken as no richer than at 1000 K and 1 bar, and all else is at 0 K. With the Fermi level less than 2.56 eV below the conduction-band bottom its energy is below zero, so it would form until it had pushed the Fermi level back.", "The size correction reaches 2.6 eV, so the energy at a charge of −3 and −4 is less sure. The level (+3/+2) lies inside r²SCAN's own valence band, and would leave the gap if it moved with that edge to HSE06's. By this method, the last hole at a charge of +3 is bound hardly more deeply, if at all, than one that traps itself in the perfect crystal, which gains 1.03 eV with its self-interaction avoided. So it may belong or pass to the host, and that charge may not be stable. The charge +1 is stable by only 0.08 eV, which is within this method's error, so it may not be stable at all. Its structure at a charge of +3 and +2 isn't described here, and may differ by bonds that are broken or made. Only the nearest neighbours are listed, so longer bonds may be left out. HSE06 often makes so wide a gap too narrow, by a few tenths of an eV or, in the widest, by over 2 eV, so levels may lie further from one edge or both than is given, and one just inside the true gap may be missed. The edges' error also passes into the formation energies of charged states, and of those with a shallow or localised carrier.", "The remaining notes are on the crystal's structure and ground state.", "Learned potentials relaxed some other structures of this formula and put them higher, and DFT didn't calculate them, so one may still be lower."]}, "run_times": {"this_property": ["Our DFT code, r²SCAN single point (14 atoms, 72 k-points): 8 s on 4 vCPUs (AMD EPYC).", "Our DFT code, HSE06 single point with band energies (14 atoms, 36 k-points, bands at 1 k-point): 34 s on 16 vCPUs (AMD EPYC).", "Our DFT code, r²SCAN single point with band energies (14 atoms, 135 k-points, bands at 4 k-points): 8 s on 4 vCPUs (AMD EPYC).", "Our DFT code, r²SCAN DFPT Γ-point phonons, permittivity and Born charges with their ground state (14 atoms, 72 k-points, further k-points of its own for the field's response): 18 s on 16 vCPUs (AMD EPYC).", "pydefect, finite-size charge corrections, 59 runs: 2 to 4 s each on 4 vCPUs, summing to 2.3 min.", "Its runs, timed or not, include those on the perfect crystal, and any on an element, but not those behind its hull of competing phases."]}}